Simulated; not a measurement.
{"film": "amorphous In–Ga–Zn oxide (In:Ga:Zn = 2:1:1)", "defect": "one H in an oxygen vacancy", "series": "Single H atoms in oxygen vacancies in amorphous In–Ga–Zn oxide (In:Ga:Zn = 2:1:1), from site to site", "method": "Plane-wave PAW DFT in our DFT code, at the one k-point (¼, ¼, ¼) and at the film's own fixed lattice. r²SCAN found the structures, with the middle of a smooth cutoff at 330 eV in the searches and then at 540 eV. HSE06, DD-PBE0 and HISS are single points at those structures, at 510 eV. DD-PBE0 has 1/ε∞ = 0.267 of exact exchange, by the film's calculated ε∞, and HISS is a double range-separated hybrid. An even number of electrons was relaxed without spin, and then tested for a lower magnetic state in r²SCAN, but in the hybrids only at saddles with a narrow gap. \"HSE06, relaxed\" is no single point, but has each structure converged again in HSE06. At each charge DFT relaxed starting structures about the site, and for a full shell that stayed there a learned potential proposed more. The lowest form at the site was taken, which needn't be the lowest in the cell. Where hops were searched, it then settled, step by step, into any lower minimum that it reaches with its electrons kept, either over less than 0.2 eV or, if that minimum is no hop away, by a way no higher than its lowest hop. Values are for the settled form unless they say otherwise. Only forms with the H on metal were searched, and a hydroxyl beside trapped electrons may lie lower. Further electrons count as the defect's if a metal within 4.2 Å of the H has a good share of them, so their trap may be a new bond beside it. Some starts at −1 moved metals or an O by 1 to 3 Å to make room for one, and how fast such a form arises is unknown. The learned potential followed up only the first round of those starts, and only where that gave a new or lower form. A formation energy has the Fermi level at the conduction edge, counts O from ½O₂ and H from ½H₂ at rest, and has Kumagai and Oba's correction for a charge's images. A level (q/q′) is the Fermi level at which those charges tie. Levels are counted from the same method's conduction edge in the perfect cell, with its atoms at rest, so a negative one is in the gap and a positive one in the band. That edge is at Γ, from a 2×2×2 mesh. Electrons that spread over more than a quarter of the atoms are the band's, and give no value. Atoms' shares and charges, lengths and harmonic wavenumbers are r²SCAN's. A free energy adds the ideal gas and three modes for each atom that comes or goes, and no other change in the film's vibrations or edges. To see whether the glass itself had relaxed, each full shell's form was undone, with any missing O put back in the best of up to 25 holes. A form one hop away wasn't, and may include such a gain. It's the end of one of the lowest few hops, and others may end lower. In, Ga and Zn count as bonded to O within 2.65, 2.35 and 2.5 Å, and to H within 2.45, 2.2 and 2.25. A bond to O is broken or made if it passes that by 0.15 Å on both sides. Coordinates are in Å from the O, the vacant site, the H or the middle of two H.", "film's_making": "The film is modelled by 8 cubic, periodic and stoichiometric cells of 171 atoms, with no surface and no hydrogen of their own. A learned potential cooled each from a melt, at 10 K/ps from 1,900 to 700 K, at no pressure. r²SCAN relaxed the cells to zero pressure, though a cube keeps a shear stress of about 1 GPa, and aged them: it put a vacancy (neutral, and +2) or a proton at each O, or a hydride beside each metal atom, relaxed, undid that and relaxed again, and kept any form that was over 0.04 eV lower with no O–O or metal–metal bond. A wider search can still find lower ones. A sputtered or ALD film isn't made so, and its structure may differ.", "known_errors": "At 34 sites r²SCAN's search was repeated with twice the effort and another seed. Of their 60 forms, 49 kept their energy within 0.05 eV. Seven came out lower, by up to 0.4 eV (about 30% of r²SCAN's gap), and four higher, by up to 0.75. Forms in five compositions were relaxed again in cells eight times as large, in r²SCAN at the lower cutoff and with no new search. Some bare vacancies then gave their electrons to the band, and fell by 0.4 to 1.5 eV (30% of r²SCAN's gap or more), so the small cell can hold forms that a film wouldn't. They were all three neutral ones whose filled level lay within 0.3 eV of the conduction edge, three of 13 from there to 0.7, and seven of nine at +1 within 0.6, but none of 13 deeper forms. With electrons kept at the defect, 39 levels moved by 0.05 eV (root mean square; 4% of that gap), and 81 formation energies by 0.06, but 20 others, in which more than five atoms move over 0.5 Å, by 0.18 (15%). At the same structures, 16 r²SCAN levels differed in VASP by 0.04 eV, and 40 formation energies by 0.07 (root mean squares; 3 and 5% of the gap). From each method's conduction edge, 29 levels lay on average 0.57 eV higher in r²SCAN than in the RPA with G₀W₀'s edge, and 0.40 higher in HSE06 (19 and 14% of G₀W₀'s gap). DD-PBE0's and HISS's differed from the RPA's by 2 and 5% of it (root mean squares), though their gaps are 17% wider. Those tests were made before starts that rearrange the film were added at −1. With about twice the starts, that form's energy then stayed within 0.05 eV at 11 of 16 sites, fell at two, by up to 0.7 eV (about half of r²SCAN's gap), and rose at three, by up to 0.5. In cells eight times as large, 20 forms with two electrons trapped beside one H were relaxed again too. Five of the nine whose filled level lay over r²SCAN's conduction edge or within 0.3 eV of it gave them to the band, but none of 11 deeper ones. With their electrons kept, their levels moved by 0.05 eV (root mean square; 3% of r²SCAN's gap). ", "lab_check": "We found no measured thermodynamic level or formation energy of this defect in an amorphous film, so those and their trends with composition are unchecked. In crystalline ZnO, r²SCAN makes H on an O site a shallow donor, as is observed. Five of hydrogen's harmonic wavenumbers in crystalline ZnO and In₂O₃ were 5.3% from measured ones in r²SCAN (root mean square, with the stretches' anharmonicity taken out), which just misses our bar of 5%. This defect's two were 8% low and 5% high. HSE06's gap of amorphous InGaZnO₄ is 21% under measured ones, and DD-PBE0's and HISS's are 8 to 9% over.", "cell": {"atoms": "In36 Ga18 Zn18 O99", "side_Å": 13.0, "film's_density_g/cm³": 6.1}, "site": "cell 4, site 151 (Ga2Zn), an O that was chosen at random, apart from its cell's others", "that_O_in_the_perfect_film": {"its_metals_(and_how_many_O_each_has)": "Ga at 1.86 Å (5 O), Zn at 1.92 Å (4 O), Ga at 1.95 Å (5 O)", "Bader_charge_e": -1.32, "electron's_potential_energy_over_the_mean_at_O_eV": -0.12, "atoms_within_3.5_Å_xyz": "O 0.00 0.00 0.00; Ga 1.40 1.05 0.62; Zn -1.42 0.60 -1.15; Ga -0.37 -1.33 1.38; Ga 1.38 -1.54 -1.19; O 1.15 -2.16 0.63; O 2.62 -0.17 -0.37; O -1.09 0.01 2.56; O -0.31 -2.32 -1.66; O -1.15 2.56 -0.86; O -2.93 0.23 0.16; O 0.40 2.58 1.51; O 2.02 0.61 2.39; O -1.80 -2.46 1.05; O 1.20 -0.67 -2.95; O 2.12 2.53 -0.43; Ga -2.64 0.86 1.92; Zn 0.59 3.05 -1.60"}, "cell's_gap_eV": {"r²SCAN": 1.24, "HSE06": 2.34, "DD-PBE0": 3.2, "HISS": 3.27, "HSE06, relaxed": 2.38}, "calculated_static_permittivity_in_the_correction": 13.8, "charges": [{"charge": "+1", "starting_structures": "25", "hydrogen_is": "H on metal", "hydrogen": [{"nearest_O_Å": 2.575, "its_metals": "Ga at 1.67 Å (4 O), Zn at 1.78 Å (3 O)", "Bader_charge_e": -0.47}], "from_the_chosen_site_Å": 0.34, "film's_change": {"furthest_move": "Ga by 0.41 Å"}, "atoms_within_3.5_Å_xyz": "H 0.00 0.00 0.00; Ga 1.34 0.73 0.69; Zn -1.39 0.24 -1.08; O 2.50 -0.51 -0.31; Ga 1.36 -1.90 -1.15; O -1.17 2.20 -0.80; Ga -0.47 -1.89 1.79; O 0.96 -2.37 0.72; O 0.35 2.25 1.57; O -1.11 -0.35 2.61; O -0.45 -2.43 -1.49; O -2.88 -0.13 0.21; O 2.09 2.20 -0.35; O 1.97 0.28 2.44; Zn 0.57 2.74 -1.53; O 1.19 -1.01 -2.89; Ga -2.66 0.52 1.98; O -1.76 0.05 -2.99", "H's_wavenumbers_cm⁻¹": [1574, 930, 678], "formation_energy_eV": {"r²SCAN": 3.02, "HSE06": 3.04, "DD-PBE0": 3.42, "HISS": 3.65, "HSE06, relaxed": 3.08}, "of_which_the_images'_correction_in_r²SCAN_eV": 0.1, "to_add_for_a_free_energy_eV": {"for its O, against 0.2 bar of O₂": {"100 °C": -0.4}, "for its H, against 0.05 bar of H₂": {"100 °C": 0.31, "250 °C": 0.43}, "note": "Those two gases can't be in equilibrium together. In H₂, water sets a far lower potential for O, which wasn't calculated."}}, {"charge": "0", "starting_structures": "3, of which 3 gave electrons to the conduction band", "no_form": "r²SCAN found none here, and the hybrids weren't tried."}, {"charge": "−1", "starting_structures": "51, of which 44 gave electrons to the conduction band and 5 trapped their charge elsewhere in the film", "hydrogen_is": "H on metal", "hydrogen": [{"nearest_O_Å": 2.525, "its_metals": "Zn at 1.61 Å (3 O), Zn at 2.12 Å (5 O), In at 2.26 Å (5 O)", "Bader_charge_e": -0.46}], "trapped_electrons": {"of_the_highest_filled_level": "Ga with 4 O has 22% (and gains 0.75 e), Ga with 4 O has 12% (and gains 0.40 e)", "closest_of_those_metals": "Ga–Ga at 2.64 Å, against 3.06 in the perfect film"}, "from_the_chosen_site_Å": 2.12, "film's_change": {"furthest_move": "O by 0.94 Å", "move_over_0.5_Å": "3 O", "bonds_made": "1 In–O and 2 Zn–O"}, "atoms_within_3.5_Å_xyz": "H 0.00 0.00 0.00; Zn -0.13 1.60 0.12; Zn -1.84 -0.52 0.92; In 0.45 -0.34 -2.19; O 1.35 -1.87 -1.03; O -0.48 1.64 -1.97; O -1.66 1.41 1.49; O -1.46 -2.22 -0.24; O -0.55 -1.26 2.40; O 2.03 -1.35 1.47; O 2.37 0.47 -1.55; Ga 0.95 -0.17 2.70; Ga 2.81 -0.74 -0.16; In 0.37 -2.89 0.59; O -3.06 -0.05 -0.86", "H's_wavenumbers_cm⁻¹": [1621, 862, 590], "trapped_electrons'_Kohn–Sham_level_eV": {"r²SCAN": -0.2, "HSE06": -0.76, "DD-PBE0": -1.53, "HISS": -1.29, "HSE06, relaxed": -0.85}, "formation_energy_eV": {"r²SCAN": 5.62, "HSE06": 5.38, "DD-PBE0": 5.07, "HISS": 5.59, "HSE06, relaxed": 5.32}, "of_which_the_images'_correction_in_r²SCAN_eV": 0.05, "to_add_for_a_free_energy_eV": {"for its O, against 0.2 bar of O₂": {"100 °C": -0.4}, "for its H, against 0.05 bar of H₂": {"100 °C": 0.3}, "note": "Those two gases can't be in equilibrium together. In H₂, water sets a far lower potential for O, which wasn't calculated."}}], "level_(+1/−1)_from_the_conduction_edge_eV": {"r²SCAN": 1.3, "HSE06": 1.17, "DD-PBE0": 0.83, "HISS": 0.97, "HSE06, relaxed": 1.12}, "stable_charge_at_the_conduction_edge,_before_any_hop": {"r²SCAN": "+1", "HSE06": "+1", "DD-PBE0": "+1", "HISS": "+1", "HSE06, relaxed": "+1"}, "those_methods_agree_on_it": true, "formation_energy_of_this_site's_vacancy_with_no_H,_before_any_settling_elsewhere,_by_charge_eV": {"+2": {"r²SCAN": 3.55, "HSE06": 3.61, "DD-PBE0": 4.37, "HISS": 4.6, "HSE06, relaxed": 3.68}, "0": {"r²SCAN": 4.07, "HSE06": 3.92, "DD-PBE0": 3.97, "HISS": 4.45, "HSE06, relaxed": 3.92}}, "energy_of_filling_it_from_H₂,_for_each_H,_with_electrons_at_the_conduction_edge_eV": {"from charge 0 to +1": {"r²SCAN": -1.05, "HSE06": -0.88, "DD-PBE0": -0.56, "HISS": -0.81, "HSE06, relaxed": -0.84}, "from charge +2 to +1": {"r²SCAN": -0.53, "HSE06": -0.57, "DD-PBE0": -0.95, "HISS": -0.96, "HSE06, relaxed": -0.6}}, "notes": ["At charge −1, in r²SCAN, the highest filled level lies over the conduction edge or within 0.3 eV of it, so in a larger cell the band may take its electrons."], "note_on_the_runs": "A run of rough relaxations has up to four, with the time of all and the steps of the longest.", "run_times": ["rough r²SCAN relaxations of a search, in our DFT code, 13 runs (171 atoms): 51 to 410 s each on 8 vCPUs (AMD EPYC).", "relaxations with a learned potential, and not DFT (171 atoms): 7 s on one shared H100.", "rough r²SCAN relaxations of a search, in our DFT code, 15 runs (171 atoms): 158 to 2,408 s each on 4 vCPUs (AMD EPYC, Intel Xeon).", "r²SCAN relaxation and single point, in our DFT code, 2 runs (171 atoms): 196 to 214 s each on 8 vCPUs (AMD EPYC).", "single points in HSE06, DD-PBE0, HISS, with the search for lower states, in our DFT code, 2 runs (171 atoms): 39 to 54 s each on one H200.", "HSE06 relaxation and single point, in our DFT code, 2 runs (171 atoms): 21 to 27 s each on one H200.", "r²SCAN force constants by finite differences, in our DFT code, 3 runs (171 atoms): 238 to 278 s each on 8 vCPUs (AMD EPYC).", "single points in HSE06, DD-PBE0, HISS, with the search for lower states, in our DFT code (171 atoms): 45 s on one H100.", "HSE06 relaxation and single point, in our DFT code (171 atoms): 27 s on one H100.", "the molecule O₂ in each method, in our DFT code (2 atoms): 291 s on 8 vCPUs (AMD EPYC).", "the molecule H₂ in each method, in our DFT code (2 atoms): 179 s on 8 vCPUs (AMD EPYC).", "r²SCAN relaxation and single point, in our DFT code (171 atoms): 14 s on one H200.", "single points in r²SCAN, HSE06, DD-PBE0, HISS, with the search for lower states, in our DFT code (171 atoms): 123 s on one H200.", "single points in HSE06, with the search for lower states, in our DFT code (171 atoms): 37 s on one H200."]}